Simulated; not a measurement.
{"formula": "Ag2AuF3", "space_group": "C2/m", "property": "lattice thermal conductivity", "of": {"temperature_K": 300}, "method": {"name": "harmonic phonons by finite displacements in r²SCAN", "program": "Our DFT code for the forces and phonopy 4.13 for the interpolation, with our own scripts for the force constants and sums", "known_error": "In our tests of r²SCAN, 11 of 136 crystals with a measured structure had an imaginary mode, and in 7 crystals whose lowest mode was at 20i to 73i cm⁻¹, VASP's lay within 9 cm⁻¹ of it."}, "notes": ["The electrons are smeared by 0.15 eV, which weakens any anomaly that comes from the Fermi surface.", "The k-points can move a metal's low modes far: in our tests a denser mesh raised one by half in one metal, and made a large imaginary one real in another.", "The spectrum is that of this magnetic state, and weak moments that the real metal lacks could hide an instability.", "Wavevectors q are in the reciprocal axes of the conventional cell.", "The values leave out spin–orbit coupling.", "The remaining notes are on the crystal's structure and ground state.", "Without a U, r²SCAN can turn an insulating oxide or halide with moments into a metal.", "r²SCAN can give a metal moments that are too large, or that the real one lacks, and can choose the wrong order."], "caution": "Some of these results are doubtful; see the notes after them.", "values": {"conductivity_W_per_m_K": null}, "structure": {"cell": {"a": 13.009, "b": 3.242, "c": 9.466, "beta": 112.79}, "sites": [["Ag", "4i", 0.0162, 0, 0.3099], ["Ag", "4i", 0.3323, 0, 0.905], ["Au", "4i", 0.3909, 0, 0.4293], ["F", "4i", 0.1688, 0, 0.9031], ["F", "4i", 0.2157, 0, 0.3034], ["F", "4i", 0.4779, 0, 0.8565]], "relaxed_in": "r²SCAN", "starting_structure": "a calculated one from the Alexandria database"}, "ground_state": {"method": "r²SCAN", "program": "our DFT code", "energy_above_hull_meV_per_atom": 78, "magnetic_order": "ferromagnetic", "kind_of_order_is_decided_in_this_method": false}, "notes_on_the_results": {"notes": ["No conductivity was calculated, since the Boltzmann equation needs every phonon to be real.", "The imaginary modes weren't calculated again with more k-points, although too few can make one where the bands are steep.", "There are imaginary modes at 10 of the 12 wavevectors that were calculated. The lowest calculated mode is 71i cm⁻¹ at the zone-boundary point q = (1, 0, 0). It has 91% of its kinetic energy on F, and moves the atoms mostly along b. F moves furthest. So in r²SCAN the crystal would distort at 0 K, but that functional can invent such a mode in a magnetic metal. In our test it gave a stable ferromagnet (hcp Co) a mode of about 250i cm⁻¹ in two codes, where PBEsol has a real one at 266 cm⁻¹.", "The remaining notes are on the crystal's structure and ground state.", "The magnetic order is undecided, since the lowest states are too close to rank with confidence.", "Spin–orbit coupling takes the ground state's density of states at the Fermi level from 0.23 to 0.29 per eV per atom."]}, "run_times": {"this_property": ["Our DFT code, r²SCAN single point, 120 runs (spin-polarised): from 23 s (12 atoms, 432 k-points) to 15 min (72 atoms, 72 k-points) on 16 vCPUs, summing to 5.0 h.", "Our DFT code, r²SCAN single point, 58 runs (72 atoms, 72 k-points, spin-polarised): 5.1 to 18 min each on 32 vCPUs, summing to 7.2 h.", "phonopy, phonon spectrum and thermal properties from given force constants (12 atoms): 2 s on 4 vCPUs (AMD EPYC).", "phonopy, phonon density of states from given force constants (12 atoms): 2 s on 4 vCPUs (AMD EPYC).", "Together these used 312 vCPU-hours."]}}